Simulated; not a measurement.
{"formula": "Sr2RhAl2", "space_group": "R-3m", "property": "orbital make-up of the electronic states", "method": {"name": "r²SCAN, with Löwdin's projections of the states", "program": "our DFT code", "known_error": "In our tests on 61 crystals, our DFT code and VASP agreed within 0.05 eV on a centre and 1 point on a share nine times in ten, but another choice of orbitals often changes a share by 10 to 60% of itself, and typically moves a centre by 0.1 eV, or by 0.3 for an early metal's d and 0.7 for a metal's p."}, "notes": ["Our DFT code projects the states on free atoms' orbitals, made orthogonal by Löwdin's method, and our own script averages over energy, so counts and shares are approximate.", "A shell's centre is the mean energy of the middle 80% of its filled states, over all its element's atoms, and its marks are the means around their 10% and 90% points. Its count includes its share of the bonds, so a formally empty shell has one too.", "Energies are from the Fermi level, and states are counted down to −12 eV, or −17 for Al 3p. A shell may have gaps between its marks, so its centre is a mean and needn't be a level. Weight in a distant band can pull a mark far out, and the centre too.", "Densities of states are of both spins, and are converged to about 5%, except beside narrow peaks and in dips. Those at the Fermi level are averaged over about 0.1 eV, so beside a steep edge they take in its tail.", "The rest of the states lies in shells that aren't named, such as most elements' outer s, or in no orbital, as between the atoms. Most metals' empty p shells aren't projected on, so their neighbours' counts and shares take in part of that weight.", "The empty d shell of Sr is projected on for the shares, and not for the counts.", "The d shell of Sr is wide enough to take in part of the neighbours' states, so its weight at the Fermi level can be too high.", "The remaining notes are on the crystal's structure and ground state.", "r²SCAN can give a metal moments that are too large, or that the real one lacks, and can choose the wrong order."], "values": {"filled_shells": {"Rh 4d": {"electrons_per_atom": 8.6, "centre_eV": -2.65, "lower_mark_eV": -4.4, "upper_mark_eV": -1.4}, "Al 3p": {"electrons_per_atom": 2.5, "centre_eV": -2.69, "lower_mark_eV": -6.1, "upper_mark_eV": -0.5}}, "states_at_the_fermi_level_per_eV_per_atom": 0.39, "mean_states_per_eV_per_atom_in_ranges_from_the_fermi_level": {"−1.5 to 0 eV": 0.62, "−0.3 to 0 eV": 0.48, "0 to 0.3 eV": 0.61, "0 to 1.5 eV": 0.62}, "shares_at_the_fermi_level_percent": {"Sr 4d": 43, "Al 3p": 30, "Rh 4d": 15, "the rest": 13}, "states_at_the_fermi_level_per_eV_per_atom_of_its_element": {"Sr 4d": 0.42, "Rh 4d": 0.28, "Al 3p": 0.29}}, "structure": {"cell": {"a": 4.287, "c": 28.611}, "sites": [["Sr", "6c", 0, 0, 0.4303], ["Rh", "3a", 0, 0, 0], ["Al", "6c", 0, 0, 0.3156]], "relaxed_in": "r²SCAN", "starting_structure": "a calculated one from the Alexandria database"}, "ground_state": {"method": "r²SCAN", "program": "our DFT code", "energy_above_hull_meV_per_atom": 75, "magnetic_order": "antiferromagnetic"}, "notes_on_the_results": {"notes": ["Within 1.5 eV of the Fermi level the density of states, per eV and atom and averaged over about 0.1 eV, is highest (1.11) at +0.70 eV. It stays above half of that from +0.43 to +0.93 eV. Within 1.5 eV of the Fermi level it is lowest (0.39) at the Fermi level."]}, "run_times": {"this_property": ["Our DFT code, r²SCAN single point with density of states, 4 runs (10 atoms, 10×10×10 k-mesh, 18×18×18 k-mesh for the density of states, spin-polarised): 1.9 to 4.0 min each on 16 vCPUs (Intel Xeon), summing to 11 min.", "Of these, the runs added for the analysis of the shells (methods run: r²SCAN) used 76 vCPU-minutes.", "Of these, the runs added for the analysis of the Fermi level (methods run: r²SCAN) used 95 vCPU-minutes.", "A calculation may also rest on runs that weren't added for it."]}}